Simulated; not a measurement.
{"material": "amorphous Al₇₅B₂₅ oxide", "family": "silicate glasses and oxynitrides", "design": {"base": "Al", "second": "B", "second_percent": 25, "third": null, "third_percent": 0, "fourth": null, "fourth_percent": 0, "nitrogen": 0}, "nominal_atomic_percent": {"Al": 30.0, "B": 10.0, "O": 60.0}, "method": "The learned potential PET-MAD-S 1.6 cooled 6 melts of about 100 atoms (starting temperature 3100 to 3600 K) at 86 to 100 K/ps, with its pressure corrected to DFT's, to 45% of their starting temperature, and then to 300 K in a few ps. r²SCAN+rVV10 then relaxed each glass's atoms and volume at 0 K. Springs kept the hot anions from pairing. So fast a quench leaves more disorder than a real glass has, and the composition may really crystallise or unmix. VASP then calculated the cells in r²SCAN+rVV10 at one k-point, without spin. A cell counts as relaxed if no force is over 0.15 eV/Å. A learned potential proposes how the ions follow a strain or a field, and directions in which it slides are pinned. That can leave one cell's modulus a fifth too high. The moduli are Voigt's averages, an upper bound. Neighbours are counted within 1.32 times the cation's usual distance to its three nearest anions, and their means are over the cations. The mean bond length averages each kind of bond's median. The formation energy is from the elements' crystals and molecules, whose runs had their own cutoff and k-meshes, with no correction. The electrons' responses are plain r²SCAN's. The spectrum is of independent electrons on a finer mesh, with the empty bands raised by HSE06's shift. Tauc's line is fitted where α is 30,000 to 200,000 per cm, and no gap is given where it ends well below the cells' lowest transitions. The index is at 633 nm, from ε∞ in a finite field, with that spectrum's dispersion.", "check_against_measurements": {"summary": "Against measurements on dense films and bulk glasses of oxides and oxynitrides, this method's mean error, and its root-mean-square error in a change, were: density 1% low and 5% (45 cases); Young's modulus 18% low and 21% (29 cases); index 1% high and 3% (34 cases); dielectric constant κ 3% low and 37% (76 cases); Tauc gap 13% low and 23% (31 cases, and 1 with no value). Over amorphous materials of all sorts, they were 1% high and 2% for 50 bond lengths, and 1% high and 13% for 53 coordination numbers. No formation energy or thermal conductivity was compared.", "properties": {"density": {"bar": "met", "least_change_taken_as_resolved": "12%"}, "Young's modulus": {"bar": "missed, with an error in a change of 21% (23% among films), against a bar of 11% and 64% for predicting no change", "least_change_taken_as_resolved": "26%"}, "refractive index": {"bar": "missed, with an error in a change of 4.1% among films, against a bar of 3.5% and 19% for predicting no change", "least_change_taken_as_resolved": "7%"}, "dielectric constant κ": {"bar": "missed, with an error in a change of 37% (45% among films), against a bar of 15% and 90% for predicting no change", "least_change_taken_as_resolved": "57%"}, "Tauc gap": {"bar": "missed, with an error in a change of 23%, against a bar of 9% and 39% for predicting no change", "least_change_taken_as_resolved": "26%"}, "mean bond length": {"bar": "missed, with an error in a change of 2.7% among films, against a bar of 2% and 22% for predicting no change", "least_change_taken_as_resolved": "4%"}, "mean coordination number": {"bar": "missed, with an error in a change of 13% (15% among films), against a bar of 10% and 69% for predicting no change", "least_change_taken_as_resolved": "17%"}}}, "density_g_per_cm3": {"mean": 2.859, "standard_error": 0.043, "cells": 6}, "youngs_modulus_gpa": {"mean": 128.121, "standard_error": 6.838, "cells": 6}, "refractive_index": {"mean": 1.625, "standard_error": 0.012, "cells": 4}, "static_dielectric_constant": {"mean": 6.708, "standard_error": 0.394, "cells": 4}, "tauc_gap_ev": {"mean": 5.94, "standard_error": 0.059, "cells": 4}, "mean_coordination": {"mean": 4.171, "standard_error": 0.031, "cells": 6}, "mean_bond_length_angstrom": {"mean": 1.728, "standard_error": 0.003, "cells": 6}, "formation_energy_ev_per_atom": {"mean": -3.033, "standard_error": 0.006, "cells": 6}, "reuss_lower_bound_on_youngs_modulus_gpa": 123.408, "neighbours": {"Al": {"O": {"number": 4.511, "median_distance_angstrom": 1.808}}, "B": {"O": {"number": 3.15, "median_distance_angstrom": 1.384}}, "O": {"Al": {"number": 2.256, "median_distance_angstrom": 1.808}, "B": {"number": 0.525, "median_distance_angstrom": 1.384}}}, "spectrum": {"note": "Near and below the gap it includes the defect states that so fast a quench leaves.", "photon_energy_ev": [4.9, 5.4, 5.9, 6.4, 6.9, 7.4, 7.9, 8.4, 8.9], "epsilon_2": [0.0, 0.0, 0.012, 0.05, 0.168, 0.287, 0.528, 0.715, 0.937]}, "notes_on_the_results": {"remarks": ["HSE06's highest filled and lowest empty levels at Γ, which may be a defect's, lie 5.68, 5.68, 5.70, 5.54 eV apart in the cells. It puts the six levels on each side of the gap 1.15 eV further apart, on average, than r²SCAN does.", "Tauc's line is fitted to the cells' mean r²SCAN spectrum of independent electrons, raised by that much, where α is 30,000 to 200,000 cm⁻¹. α first reaches 10,000 cm⁻¹ at 6.45 eV and 100,000 cm⁻¹ at 7.85 eV.", "The cells' own indices are 1.604, 1.610, 1.655, 1.631, and those cells' mean density is 2.837 g/cm³."]}, "run_times": ["melt and quench on the learned potential PET-MAD-S 1.6 (with VASP's single points, to correct its pressure), 6 runs (100 atoms): 2,738 to 7,891 s each on 4 vCPUs (AMD EPYC, Intel Xeon).", "r²SCAN+rVV10 relaxation in VASP, 6 runs (100 atoms): 159 to 470 s each on 16 vCPUs (AMD EPYC, Intel Xeon).", "r²SCAN response to a field in VASP, 4 runs (100 atoms): 443 to 861 s each on 16 vCPUs (AMD EPYC, Intel Xeon).", "r²SCAN+rVV10 force constants in VASP, 4 runs (100 atoms): 328 to 614 s each on 16 vCPUs (AMD EPYC, Intel Xeon).", "r²SCAN+rVV10 elastic constants in VASP, 6 runs (100 atoms): 475 to 1,062 s each on 16 vCPUs (AMD EPYC, Intel Xeon).", "HSE06 levels in VASP, 4 runs (100 atoms): 133 to 149 s each on 16 vCPUs (AMD EPYC, Intel Xeon).", "r²SCAN optical spectrum in VASP, 4 runs (100 atoms): 400 to 545 s each on 16 vCPUs (AMD EPYC, Intel Xeon)."]}